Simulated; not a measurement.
{"formula": "KBe2VF8", "space_group": "R-3", "property": "relaxed structure and formation energy", "method": {"name": "r²SCAN+U (U = 1 eV on V)", "program": "dft", "known_error": "On oxides and halides with a U in our tests, it missed measured formation enthalpies by 0.03 eV per atom and volumes by 1% on average. Its competing phases and elements may have used any of our builds. Put on one zero, their energies agreed within 0.13 meV per atom in nine of ten, but about one magnetic run in fifty ended in another state."}, "notes": ["A learned potential took the relaxation's first steps, and DFT finished it. No distortion of lower symmetry was looked for, except any that an order of spins or orbitals brings, so the crystal may be unstable against one.", "The hull is built from a list of measured and predicted phases of these elements, in the same method. Most of those were relaxed by a learned potential and then loosely by DFT, which in a few left the potential's cell as it was.", "The energies of the metals with a U, and of O₂, F₂ and Cl₂, each have a shift that is fitted to measured formation enthalpies.", "In our tests on fluorides of Cr and Co, the method favoured the metal's higher valence by about 0.2 eV per metal atom, which bears on the energy above the hull.", "A label such as F1 counts that element's sites, in the structure's order.", "The formation energy is relative to bcc K, hcp Be, V's fitted energy and F₂'s fitted energy.", "Our list of phases has no other structure of this formula, so none was compared.", "In our tests on five chlorides and bromides, the gap in r²SCAN with a U was up to 1.5 eV too narrow. We have tested no fluoride, whose gap may be several eV too narrow.", "r²SCAN+U can choose the wrong magnetic order, or give one to a crystal that really has none."], "caution": "Some of these results are doubtful; see the notes after them.", "structure": {"cell": {"a": 4.767, "c": 23.158}, "sites": [["K", "3a", 0, 0, 0], ["Be", "6c", 0, 0, 0.2415], ["V", "3b", 0, 0, 0.5], ["F", "6c", 0, 0, 0.3052], ["F", "18f", 0.0134, 0.3739, 0.8831]], "relaxed_in": "r²SCAN+U (U = 1 eV on V)", "before_relaxation": {"source": "a calculated one from the Alexandria database", "space_group": "R-3", "cell": {"a": 4.886, "c": 23.508}, "sites": [["K", "3a", 0, 0, 0], ["Be", "6c", 0, 0, 0.2415], ["V", "3b", 0, 0, 0.5], ["F", "6c", 0, 0, 0.3047], ["F", "18f", 0.0143, 0.3831, 0.8833]]}}, "values": {"formation_energy_eV_per_atom": -3.35, "energy_above_hull_meV_per_atom": 19, "band_gap_eV": 1.97, "gap_is_direct": true, "least_direct_gap_eV": 1.97, "density_g_per_cm3": 2.84, "volume_Å3_per_atom": 12.66, "magnetic_order": "ferromagnetic", "kind_of_order_is_decided_in_this_method": false, "net_moment_μB_per_formula_unit": 2.0, "dimensions_of_bonding": 3, "is_polar": false, "nearest_neighbours_Å": {"Be–F": 1.48, "V–F": 1.94, "K–F": 2.83}, "neighbours": {"K": "12 F (6 at 2.83 and 6 at 3.23 Å)", "Be": "4 F (1 at 1.48 and 3 at 1.58 Å) [BeF₄ tetrahedron]", "V": "6 F at 1.94 Å [VF₆ octahedron]", "F1": "1 Be at 1.48 Å and 3 K at 2.83 Å", "F2": "1 Be at 1.58 Å, 1 V at 1.94 Å and 1 K at 3.23 Å"}, "shortest_distances_of_other_pairs_Å": {"Be–V": 3.25, "K–Be": 3.48}, "lowest_mixture_of_other_formulas": [{"formula": "BeF2", "space_group": "P3_121", "share_of_atoms": 0.5, "formation_energy_eV_per_atom": -3.517, "structure_is_from": "the Materials Project"}, {"formula": "KVF4", "space_group": "Pnma", "share_of_atoms": 0.5, "formation_energy_eV_per_atom": -3.221, "structure_is_from": "the Materials Project"}], "energy_above_that_mixture_meV_per_atom": 19}, "notes_on_the_results": {"notes": ["The lowest orders that were compared lie within 1 meV per magnetic atom of each other, so in this method the crystal would order only below about 10 K, if at all, unless other pairs of spins couple more strongly.", "Through its 4 F, Be shares corners with 3 V. Through its 6 F, V shares corners with 6 Be. That count leaves out K.", "The magnetic order is undecided, since the lowest states are too close to rank with confidence.", "Occupations of the d shells' natural orbitals, out of 1 for each spin, with U = 1 eV on V: V, majority 0.99 × 2, 0.19 × 2, 0.11 and minority 0.17 × 2, 0.09, 0.06 × 2.", "The electrons with a U may settle in several states, and this is the lowest that a search found in this cell.", "The band gap is direct, at the zone-boundary point k = (0.5, 0, 0.5). Both edges of the gap belong to the majority spin. The conduction bands are as low at a point near k = (0.33, 0.33, 0.45), to within 0.01 eV. Here k is in the reciprocal axes of the conventional cell."]}, "run_times": {"relaxation_and_ground_state": ["The learned potential PET-OMat, first guess at the structure, which DFT may not use (12 atoms): 7 s on 4 vCPUs (AMD EPYC).", "r²SCAN+U single point, 7 runs (12 atoms, spin-polarised): from 7 s (32 k-points, light settings) to 13 s (98 k-points, light settings) on 4 vCPUs (Intel Xeon), summing to 68 s.", "r²SCAN+U single point, 5 runs (spin-polarised): from 4 s (24 atoms, 32 k-points, light settings) to 11 s (24 atoms, 64 k-points, light settings) on 16 vCPUs, summing to 33 s.", "r²SCAN+U search for the lowest filling of the orbitals, 2 runs (12 atoms, 25 k-points, spin-polarised, light settings): 4 to 24 s each on 4 vCPUs (Intel Xeon).", "r²SCAN+U relaxation (12 atoms, 64 k-points, spin-polarised, 8 steps): 9 s on 16 vCPUs (Intel Xeon).", "r²SCAN+U single point (12 atoms, 64 k-points, light settings): 7 s on 4 vCPUs (Intel Xeon).", "r²SCAN+U single point with band energies, 2 runs (12 atoms, 256 k-points, spin-polarised): 5 s (bands at 70 k-points) and 8 s (bands at 39 k-points) on 16 vCPUs.", "Together these used 22 vCPU-minutes."]}}